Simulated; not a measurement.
{"formula": "CoNiGe", "space_group": "Pnma", "property": "magnetic ground state among collinear orders", "method": {"name": "r²SCAN", "program": "dft", "known_error": "On metals of V to Ni other than oxides and halides in our tests, it told rightly whether a magnet has a net moment or is an antiferromagnet in 82 of 96, made strong magnets' net moments 14% too large on average, and gave moments to 13 of 22 that have no magnetic order. Its competing phases and elements may have used any of our builds. Put on one zero, their energies agreed within 0.13 meV per atom in nine of ten, but about one magnetic run in fifty ended in another state."}, "notes": ["The moments are spins alone, and a site's is that within a sphere whose radius is about 0.4 of its atom's shortest bond.", "r²SCAN puts the magnetic metals Cr, Fe and Co too low in energy beside many of their compounds, so one that has been made can seem unstable, most of all where that element is among its competing phases.", "Plain r²SCAN's moments in the antiferromagnetic metals that we tested were about right where the measured ones are large, but 1 to 2 μB too high where those are about 2 μB or less. Plain r²SCAN also gives moments, small or large, to many metals that have no magnetic order."], "caution": "Some of these results are doubtful; see the notes after them.", "values": {"magnetic_order": "antiferromagnetic", "kind_of_order_is_decided_in_this_method": true, "net_moment_μB_per_formula_unit": 0.0, "site_moments_μB": {"Co": [1.1, -1.1], "Ni": [0.06, -0.06]}, "list_of_orders": [{"order": "the ground state's order (spins opposed in half of the Co–Co pairs at 2.77 Å, all at 3.65 Å and none at 5.17 Å)", "energy_meV_per_magnetic_atom": -5.8}, {"order": "parallel spins (0.7 μB on Co)", "energy_meV_per_magnetic_atom": 0}, {"order": "spins opposed in none of the Co–Co pairs at 2.77 Å, half at 3.65 Å and half at 5.17 Å (0.7 μB on Co)", "energy_meV_per_magnetic_atom": 6.1}, {"order": "spins opposed in half of the Co–Co pairs at 2.77 Å, all at 3.65 Å and all at 5.17 Å", "energy_meV_per_magnetic_atom": 6.3}, {"order": "spins opposed in all of the Co–Co pairs at 2.77 Å, none at 3.65 Å and none at 5.17 Å (0.7 μB on Co)", "energy_meV_per_magnetic_atom": 43}]}, "structure": {"cell": {"a": 4.99, "b": 3.828, "c": 7.216}, "sites": [["Co", "4c", 0.182, 0.25, 0.0652], ["Ni", "4c", 0.0358, 0.25, 0.7196], ["Ge", "4c", 0.209, 0.25, 0.3944]], "relaxed_in": "r²SCAN", "starting_structure": "a calculated one from the Alexandria database"}, "ground_state": {"method": "r²SCAN", "program": "dft", "energy_above_hull_meV_per_atom": 68}, "notes_on_the_results": {"notes": ["By their coarse meshes of k-points, the list's energies can be several meV off.", "Learned potentials relaxed some other structures of this formula and put them higher, and DFT didn't calculate them, so one may still be lower.", "Spins are opposed in half of the Co–Co pairs at 2.80 Å and in all at 3.65 Å. The spins form (011) layers 1.2 to 2.1 Å apart, two up and two down.", "This is the lowest state found from 15 collinear starts. The list's distances and energies, per Co, are from rougher runs with fewer k-points, on the structure relaxed from parallel spins. With the two compared states relaxed and with the full k-points, this state lies 10.4 meV per Co below parallel spins. The list leaves out further states, from +14.9 up.", "In its magnetic order, a distortion strains the crystal by up to 0.3% and shifts atoms by up to 0.01 Å, which is averaged out in the structure that is given."]}}